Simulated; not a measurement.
{"formula": "Ag3SbS3", "space_group": "R3c", "property": "Seebeck coefficient against doping and temperature", "of": {"carriers": "holes"}, "method": {"name": "Boltzmann equation at a constant relaxation time, on HSE06's bands with spin–orbit coupling, as our own script fitted them to its levels and r²SCAN's", "program": "The DFT code and BoltzTraP2 26.3.1", "known_error": "In our tests on 16 doped crystals with gaps under 1 eV in r²SCAN, it missed 66 measured coefficients by 20 μV/K in the median, and nine in ten by under 70."}, "notes": ["BoltzTraP2 interpolated the bands from 156 k-points that symmetry leaves distinct, and misses further points near the edges by about 2 meV.", "Each mass is that of one parabolic band with as many holes and the same conductivity or Seebeck coefficient.", "The values without an axis are for grains of all orientations side by side.", "While one sign of carrier conducts, the coefficient depends on how the relaxation time changes with energy, and not on its length. The second set of values has scattering in proportion to the density of states, which in doped crystals missed measurements by more, nearly always falling short, and sometimes had the wrong sign.", "The highest power factor is sought among the dopings of 10¹⁷ to 10²¹ per cm³ that give the coefficient the carriers' own sign, and leave the Fermi level within 0.5 eV of the gap.", "Doping only moves the Fermi level in the static crystal's bands, which is crude at 10²¹ per cm³. Phonon drag and polarons are left out, and whether the crystal can be so doped or so heated isn't calculated.", "The remaining notes are on the crystal's structure and ground state.", "A real form can lie above another if it is made at high pressure or temperature. DFT can also misrank two forms, as r²SCAN puts rutile above anatase, and hcp Co above bcc.", "r²SCAN+rVV10 puts Cu's and Ag's filled d levels too high, so such a compound's gap is typically 0.6 to 1.1 eV too narrow, and can close."], "caution": "Some of these results are doubtful; see the notes after them.", "values": {"net_doping_per_cm3": [1e+18, 1e+19, 1e+20, 1e+21], "seebeck_coefficient_microvolt_per_K": {"300 K": [397, 207, 66, null], "600 K": [488, 293, 121, null], "900 K": [543, 346, 164, null]}, "seebeck_coefficient_with_scattering_by_density_of_states_microvolt_per_K": {"300 K": [346, 162, 40, null], "600 K": [436, 243, 80, null], "900 K": [488, 292, 114, null]}, "seebeck_coefficient_by_axis_microvolt_per_K": {"a": {"300 K": [397, 207, 67, null], "600 K": [488, 293, 121, null], "900 K": [543, 346, 164, null]}, "c": {"300 K": [396, 207, 66, null], "600 K": [488, 293, 120, null], "900 K": [542, 345, 162, null]}}, "conductivity_over_relaxation_time_1e18_per_ohm_m_s": {"300 K": [0.062, 0.61, 5.7, null], "600 K": [0.059, 0.59, 5.6, null], "900 K": [0.056, 0.56, 5.3, null]}, "conductivity_over_relaxation_time_by_axis_1e18_per_ohm_m_s": {"a": {"300 K": [0.076, 0.76, 7.1, null], "600 K": [0.073, 0.72, 6.9, null], "900 K": [0.069, 0.69, 6.6, null]}, "c": {"300 K": [0.033, 0.33, 3.0, null], "600 K": [0.031, 0.31, 2.9, null], "900 K": [0.03, 0.3, 2.8, null]}}, "undoped_seebeck_coefficient_microvolt_per_K": {"900 K": 18}, "undoped_seebeck_coefficient_with_scattering_by_density_of_states_microvolt_per_K": {"900 K": 547}, "undoped_seebeck_coefficient_by_axis_microvolt_per_K": {"a": {"900 K": 187}, "c": {"900 K": -407}}, "undoped_conductivity_over_relaxation_time_1e18_per_ohm_m_s": {"900 K": 0.00085}, "undoped_conductivity_over_relaxation_time_by_axis_1e18_per_ohm_m_s": {"a": {"900 K": 0.00091}, "c": {"900 K": 0.00072}}, "undoped_carriers_of_each_sign_per_cm3": {"900 K": 8100000000000000.0}, "fermi_level_below_the_valence_band_top_eV": {"300 K": [-0.05, 0.02, 0.15, null], "600 K": [-0.16, -0.04, 0.14, null], "900 K": [-0.3, -0.11, 0.11, null]}, "conductivity_mass_in_electron_masses": {"300 K": [0.46, 0.46, 0.49, null], "600 K": [0.48, 0.48, 0.51, null], "900 K": [0.5, 0.5, 0.53, null]}, "seebeck_mass_in_electron_masses": {"300 K": [0.47, 0.47, 0.49, null], "600 K": [0.48, 0.48, 0.49, null], "900 K": [0.49, 0.49, 0.5, null]}, "highest_power_factor_over_relaxation_time_1e10_W_per_m_K2_s": {"300 K": 3.0, "600 K": 8.2, "900 K": 14}, "doping_at_that_power_factor_per_cm3": {"300 K": 3e+19, "600 K": 8e+19, "900 K": 1e+20}, "seebeck_coefficient_at_that_power_factor_microvolt_per_K": {"300 K": 130, "600 K": 136, "900 K": 140}, "gap_of_these_bands_eV": 1.44}, "structure": {"cell": {"a": 10.848, "c": 9.029}, "sites": [["Ag", "18b", 0.0858, 0.3784, 0], ["Sb", "6a", 0, 0, 0.5259], ["S", "18b", 0.1004, 0.2253, 0.6674]], "relaxed_in": "r²SCAN+rVV10", "starting_structure": "a calculated one from the Materials Project"}, "ground_state": {"method": "r²SCAN+rVV10", "program": "dft", "energy_above_hull_meV_per_atom": 15, "magnetic_order": "none"}, "notes_on_the_results": {"notes": ["The bands are r²SCAN's, corrected by a fit to HSE06's own levels at 36 k-points. Near the edges the fit misses a point that is left out of it by about 4 meV, on average.", "The bands have a gap of 1.44 eV, against a gap of 0.94 eV in r²SCAN with spin–orbit coupling.", "Within 0.3 eV of their top, the valence bands have maxima at Γ (one valley).", "The undoped values hang on the gap, and the coefficient above all on the assumption that electrons and holes have the same relaxation time. At 900 K they hold only for a perfect crystal, since a real one's defects can outnumber so few carriers. At 300 and 600 K the gap is too wide for the sums to give them.", "A null Seebeck coefficient at one doping is where the Fermi level would lie over 0.5 eV beyond the gap, which wasn't calculated.", "The remaining notes are on the crystal's structure and ground state.", "The crystal's relaxation moved far from the starting structure.", "The crystal lies 15 meV per atom above another structure of this formula, a measured one (COD 9009268) in space group P2_1/c."]}, "run_times": {"this_property": ["r²SCAN single point, 2 runs (14 atoms): 17 s (54 k-points) and 22 s (144 k-points) on 4 vCPUs (AMD EPYC).", "r²SCAN single point with band energies (14 atoms, 100 k-points, bands at 64 k-points): 15 s on 16 vCPUs (AMD EPYC).", "r²SCAN single point with band energies (14 atoms, 100 k-points, bands at 19 k-points): 30 s on 4 vCPUs (AMD EPYC).", "r²SCAN+SOC single point with band energies, 6 runs (14 atoms, 80 k-points): from 18 s (bands at 6 k-points) to 65 s (bands at 61 k-points) on 16 vCPUs (AMD EPYC), summing to 4.1 min.", "Gaussian-process model of a hybrid's correction to the bands, 3 runs: 2 s each on 4 vCPUs (AMD EPYC), summing to 6 s.", "HSE06+SOC single point with band energies, 5 runs (14 atoms, 3×3×3 k-mesh, bands at 6 k-points, light settings): 2.3 to 3.1 min each on 32 vCPUs (AMD EPYC), summing to 14 min.", "BoltzTraP2, band interpolation and Boltzmann transport (14 atoms, 16 bands, 156 irreducible k-points): 5 s on 4 vCPUs (AMD EPYC).", "BoltzTraP2, band interpolation and search for valleys (14 atoms, 16 bands, 156 irreducible k-points): 3 s on 4 vCPUs (AMD EPYC).", "Together these used 8.6 vCPU-hours."]}}